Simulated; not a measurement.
{"formula": "Sr2GaNbO6", "space_group": "I4/m", "property": "point defect", "of": {"defect": "F on O's site", "site": ["O", "8h", 0.2218, 0.2779, 0]}, "method": {"name": "r²SCAN supercell at one k-point, searched from several starting structures in PBEsol, corrected for its size, and set against HSE06's band edges", "program": "VASP 6.6.1, with our DFT code for the band edges and the permittivity, and pydefect 0.10.1 for the correction", "known_error": "Twenty donors' levels were 0.15 eV from measured ones on average, but the seven deeper than 0.1 eV were 0.4 off and the worst 1.4; formation energies were 0.5 eV off for Schottky and Frenkel pairs, nearly all in halides, and a like calculation of neutral oxygen vacancies was 0.8 eV off."}, "notes": ["Only the nearest neighbours are listed, so longer bonds may be left out. In such a compound of Nb, HSE06's gap may be too wide as well as too narrow, and the levels' depths err with it. The edges' error also passes into the formation energies of charged states, and of those with a shallow or localised carrier.", "The remaining notes are on the crystal's structure and ground state.", "In a wide-gap oxide of Ti, V, Nb, Ta, Mo or W, the gap in r²SCAN is typically 0 to 15% below the measured edge of absorption, by our tests."], "caution": "Some of these results are doubtful; see the notes after them.", "values": {"host_band_gap_eV": 4.96, "stable_charges": [1, 0], "further_charges_may_be_stable": true, "transition_levels": [{"charges": "+1/0", "above_valence_band_eV": 4.0, "below_conduction_band_eV": 0.96, "kind": "electron localised at the defect"}], "formation_energy_with_fermi_level_at_valence_band_top_eV": {"+1": -2.54, "0": 1.46}, "formation_energy_with_fermi_level_in_mid_gap_eV": -0.06, "growth_for_these_energies": {"favours_the_defect": "most", "chemical_potentials_from_elements_at_0_K_eV": {"F": -4.71, "O": -3.54}, "in_equilibrium_with": ["elemental Ga", "solid SrF₂ from the Materials Project", "solid GaO from our own calculations", "solid Sr₂Nb₂O₇ from the Materials Project"]}, "unpaired_electrons": {"+1": 0, "0": 1}, "capture_of_a_carrier": {"charge_before": 0, "captures": "hole", "zero_phonon_line_eV": 4.0, "relaxation_energy_eV": 0.97, "mean_phonon_energy_meV": 80, "huang_rhys_factor": 12.0, "classical_barrier_to_nonradiative_capture_eV": 2.37, "emission_peak_if_radiative_eV": 3.03, "emission_width_at_300_K_eV": 0.69}}, "structure": {"cell": {"a": 5.562, "c": 7.929}, "sites": [["Sr", "4d", 0, 0.5, 0.25], ["Ga", "2a", 0, 0, 0], ["Nb", "2b", 0, 0, 0.5], ["O", "4e", 0, 0, 0.2501], ["O", "8h", 0.2218, 0.2779, 0]], "relaxed_in": "r²SCAN", "starting_structure": "a calculated one from the Materials Cloud three-dimensional crystals database, as copied in the data set Massive Atomic Diversity"}, "ground_state": {"method": "r²SCAN", "program": "our DFT code", "energy_above_hull_meV_per_atom": 0, "magnetic_order": "none"}, "notes_on_the_results": {"notes": ["Charges from +1 to −1 were calculated, in a supercell of 60 atoms whose images lie 9.6 Å apart. There, at one mean-value k-point, away from Γ, VASP relaxed ten defect structures with PBEsol, and then, with r²SCAN, the best at each charge that the defect held. A relaxation stops, often at its first step in the second functional, once it is predicted to gain under 4 meV more in the first or 8 meV in the second, and that gain is counted. One that runs out of steps may have up to 50 meV left. The size correction (after Kumagai and Oba) uses a static permittivity of 28 to 31 by axis. Of two sites it is on the one that is lowest at a charge of +1, by 0.05 eV in PBEsol. Its other charges were started only there, and on another site its levels may differ.", "Aligned by the mean electrostatic potential, HSE06's valence-band top lies 0.75 eV below r²SCAN's, and its conduction-band bottom 0.35 eV above r²SCAN's, whose gap is 3.86 eV with the supercell's settings. Unless it is said below, a deep level stays put while those edges move, so its depth changes by that edge's shift.", "At the level (+1/0) the electron is localised on a single Nb (one with 1 F and 5 O neighbours). Its energy is taken from the orbital that it fills, in the distorted cell with that orbital empty, since r²SCAN would spread it out, and moves with the conduction-band bottom from r²SCAN to HSE06. It isn't known whether the defect can turn negative, since no starting structure put a second electron into the first one's distortion.", "At a charge of +1, it has 1 Ga at 2.06 Å, 1 Nb at 2.19 Å and 2 Sr at 2.63 Å, where O had 1 Ga at 1.98 Å, 1 Nb at 1.98 Å and 2 Sr at 2.64 Å. At a charge of 0 the defect has the localised electron. 76% of its orbital is on one Nb, with 6% on one O nearby. The Nb's 5 bonds to O, of 1.88 to 1.98 Å, lengthen by between 0.01 and 0.11 Å, and its bond to F, of 2.19 Å, hardly changes.", "At a charge of 0 the defect can capture a hole from the valence-band top, which frees 4.00 eV. The atoms then move, by 1.9 amu^½ Å in mass-weighted distance, and give 0.97 eV to phonons, so the emission peaks at 3.03 eV. Of that relaxation, 0.38 eV is the correction for the cell's size, mostly for the ions' polarisation beyond it. The motion and its forces are only those within the cell. By the forces that set off that motion, the phonons' mean energy is 80 meV, and so the Huang–Rhys factor is 12. That makes the band 0.66 eV wide at half its height in the cold, and 0.69 eV at 300 K. The two states' parabolas cross 2.4 eV up, which is the classical barrier to capture without light. Any error in HSE06's gap passes into these energies. Stiff modes rule the phonons' mean energy, so the Huang–Rhys factor is a lower bound. The hole is taken from its band's edge, though by this method it first traps itself in this crystal, by 0.39 eV, which would lower the zero-phonon line by as much. In our tests in GaN, this method's emission peaks were 0.15 to 0.9 eV too low.", "At a charge of −1 the extra electrons spread widely from each of the search's usual starting structures that settled in PBEsol, whose conduction band lies too low. A DX centre isn't ruled out.", "By this method an electron also traps itself in the perfect crystal, by 0.55 eV, so no more than the rest of its depth binds it to the defect.", "F₂ and O₂ are taken as no richer than at 1000 K and 1 bar, and all else is at 0 K. With the Fermi level less than 2.54 eV above the valence-band top its energy is below zero, so it would form until it had pushed the Fermi level back."]}, "run_times": {"this_property": ["Our DFT code, r²SCAN single point (10 atoms, 4×4×4 k-mesh): 7 s on 4 vCPUs (AMD EPYC).", "Our DFT code, HSE06 single point with band energies (10 atoms, 4×4×4 k-mesh, bands at 4 k-points): 27 s on 16 vCPUs (AMD EPYC).", "Our DFT code, r²SCAN single point with band energies (10 atoms, 6×6×6 k-mesh, bands at 4 k-points): 10 s on 4 vCPUs (AMD EPYC).", "Our DFT code, r²SCAN DFPT Γ-point phonons, permittivity and Born charges with their ground state (10 atoms, 4×4×4 k-mesh, further k-points of its own for the field's response): 14 s on 16 vCPUs (AMD EPYC).", "pydefect, finite-size charge corrections, 12 runs: 2 s each on 4 vCPUs (AMD EPYC), summing to 24 s.", "Its runs, timed or not, include those on the perfect crystal, and any on an element, but not those behind its hull of competing phases."]}}